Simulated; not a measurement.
{"formula": "RbCo2O4", "space_group": "Pmmn", "property": "orbital make-up of the electronic states", "method": {"name": "r²SCAN+U (U = 2.3 eV on Co), with Löwdin's projections of the states", "program": "our DFT code", "known_error": "In our tests on eleven compounds of Cr to Ni, VASP's U, which acts on other orbitals than our DFT code's, gave the d states 1 to 9 points more of the valence edge, in one made the lowest empty state another band's, and moved the d states' centre up by up to 0.4 eV and the anion's p down by up to 0.6 in the five where those were compared, while another choice of orbitals often changes a share by 10 to 60% of itself."}, "notes": ["Our DFT code projects the states on free atoms' orbitals, made orthogonal by Löwdin's method, and our own script averages over energy, so counts and shares are approximate.", "A shell's centre is the mean energy of the middle 80% of its filled states, over all its element's atoms, and its marks are the means around their 10% and 90% points. Its count includes its share of the bonds, so a formally empty shell has one too.", "What a shell has below the lowest energy that is counted, as in the 2s bands of N, O and F, is left out, so its count can be short.", "Energies are from the valence-band top, and states are counted down to −12 eV, or −17 for Rb 4p. A shell may have gaps between its marks, so its centre is a mean and needn't be a level. Weight in a distant band can pull a mark far out, and the centre too.", "The U lowers the filled states of the shell that it acts on and raises the empty ones, so these figures depend on its size.", "The shares of the highest filled and the lowest empty state are means over any states that are degenerate with them. Those within 0.3 eV can differ, since a flatter band nearby can outweigh that state.", "The rest of the states lies in shells that aren't named, such as most elements' outer s, or in no orbital, as between the atoms. Most metals' empty p shells aren't projected on, so their neighbours' counts and shares take in part of that weight.", "These states are calculated without spin–orbit coupling, which would split Rb 4p.", "The remaining notes are on the crystal's structure and ground state.", "In our tests on oxides, the gap in r²SCAN with a U missed measured ones by 0.5 eV on average, and was about as often too wide as too narrow.", "r²SCAN+U can choose the wrong magnetic order, or give one to a crystal that really has none."], "caution": "The crystal's structure or ground state is in some doubt; see the notes after the results.", "values": {"filled_shells": {"Rb 4p": {"electrons_per_atom": 6.0, "centre_eV": -9.93, "lower_mark_eV": -10.4, "upper_mark_eV": -9.5}, "Co 3d": {"electrons_per_atom": 7.0, "centre_eV": -2.77, "lower_mark_eV": -5.7, "upper_mark_eV": -0.5}, "O 2p": {"electrons_per_atom": 5.0, "centre_eV": -3.13, "lower_mark_eV": -5.7, "upper_mark_eV": -0.8}}, "shares_within_0.3_eV_of_the_valence_band_top_percent": {"Co 3d": 57, "O 2p": 42, "the rest": 2}, "shares_within_0.3_eV_of_the_conduction_band_bottom_percent": {"Co 3d": 75, "O 2p": 22, "the rest": 3}, "shares_of_the_highest_filled_state_percent": {"Co 3d": 61, "O 2p": 38, "the rest": 1}, "shares_of_the_lowest_empty_state_percent": {"Co 3d": 68, "O 2p": 27, "the rest": 6}}, "structure": {"origin_choice": 2, "cell": {"a": 5.675, "b": 13.084, "c": 4.887}, "sites": [["Rb", "2a", 0.25, 0.25, 0.1353], ["Rb", "2b", 0.25, 0.75, 0.4564], ["Co", "4c", 0, 0, 0], ["Co", "4e", 0.25, 0.0008, 0.4998], ["O", "4e", 0.25, 0.0736, 0.8344], ["O", "4e", 0.25, 0.5725, 0.1611], ["O", "8g", 0.001, 0.5739, 0.6715]], "relaxed_in": "r²SCAN+U (U = 2.3 eV on Co)", "starting_structure": "a guess, made by putting other elements into another crystal's structure, and relaxing or resizing it with learned potentials"}, "ground_state": {"method": "r²SCAN+U", "program": "our DFT code", "energy_above_hull_meV_per_atom": 0, "magnetic_order": "antiferromagnetic"}, "notes_on_the_results": {"notes": ["The highest energy at which Rb 4p holds most of the states is −9.59 eV, and the next band begins 2.80 eV above that.", "The remaining notes are on the crystal's structure and ground state.", "The electrons with a U may settle in several states, and this is the lowest that a search found in this cell."]}, "run_times": {"this_property": ["Our DFT code, r²SCAN+U single point with density of states (56 atoms, 45 k-points, 300-point k-mesh for the density of states, spin-polarised): 6.9 min on 16 vCPUs (Intel Xeon)."]}}